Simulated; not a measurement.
{"formula": "Pd14CuIn", "space_group": "Amm2", "property": "relaxed structure and formation energy", "method": {"name": "r²SCAN", "program": "dft", "known_error": "On alloys and other crystals with few anions or none in our tests, it missed measured formation enthalpies by 0.05 eV per atom and volumes by 1.5% on average. Its competing phases and elements may have used any of our builds. Put on one zero, their energies agreed within 0.13 meV per atom in nine of ten, but about one magnetic run in fifty ended in another state."}, "notes": ["A learned potential took the relaxation's first steps, and DFT finished it. No distortion of lower symmetry was looked for, except any that an order of spins or orbitals brings, so the crystal may be unstable against one.", "The hull is built from a list of measured and predicted phases of these elements, in the same method. Most of those were relaxed by a learned potential and then loosely by DFT, which in a few left the potential's cell as it was.", "In our tests the cohesive energies of 22 transition metals missed by 0.4 eV per atom on average, and a compound carries its elements' errors in proportion.", "The states at the Fermi level are averaged over about 0.1 eV.", "A label such as Pd1 counts that element's sites, in the structure's order.", "The formation energy is relative to fcc Pd (ferromagnetic in r²SCAN, unlike the real metal; the moments lower that metal by about 10 meV per Pd atom), fcc Cu and tetragonal In.", "Our list of phases has no other structure of this formula, so none was compared."], "caution": "Some of these results are doubtful; see the notes after them.", "values": {"formation_energy_eV_per_atom": -0.115, "energy_above_hull_meV_per_atom": 31, "cohesive_energy_eV_per_atom": 4.1, "band_gap_eV": 0.0, "states_at_fermi_level_per_eV_per_atom": 1.08, "unenhanced_sommerfeld_coefficient_mJ_per_K2_per_mol_of_atoms": 2.55, "density_g_per_cm3": 11.52, "volume_Å3_per_atom": 15.03, "magnetic_order": "ferromagnetic", "kind_of_order_is_decided_in_this_method": false, "net_moment_μB_per_formula_unit": 3.41, "dimensions_of_bonding": 3, "is_polar": true, "nearest_neighbours_Å": {"Pd–Cu": 2.74, "Pd–Pd": 2.74, "Pd–In": 2.75}, "neighbours": {"Pd1, Pd2 and Pd5": "12 Pd at 2.75 to 2.81 Å [anticuboctahedron]", "Pd3": "11 Pd (3 at 2.76, 4 at 2.77 and 4 at 2.78 Å) and 1 In at 2.79 Å [cuboctahedron]", "Pd4": "11 Pd at 2.74 to 2.80 Å and 1 Cu at 2.75 Å [cuboctahedron]", "Pd6": "2 Cu at 2.75 and 2.77 Å, 2 In at 2.75 and 2.77 Å and 8 Pd (2 at 2.75, 2 at 2.76 and 4 at 2.78 Å) [anticuboctahedron]", "Pd7": "1 Cu at 2.74 Å, 10 Pd at 2.74 to 2.81 Å and 1 In at 2.75 Å [cuboctahedron]", "Cu": "10 Pd (4 at 2.74, 4 at 2.75 and 2 at 2.77 Å) and 2 In at 2.78 Å [anticuboctahedron]", "In": "10 Pd (6 at 2.75, 2 at 2.77 and 2 at 2.79 Å) and 2 Cu at 2.78 Å [anticuboctahedron]"}, "lowest_mixture_of_other_formulas": [{"formula": "Pd8In", "space_group": "I4/mmm", "share_of_atoms": 0.562, "formation_energy_eV_per_atom": -0.231, "structure_is_from": "Alexandria"}, {"formula": "Pd", "share_of_atoms": 0.312}, {"formula": "PdCu", "space_group": "Pm-3m", "share_of_atoms": 0.125, "formation_energy_eV_per_atom": -0.124, "structure_is_from": "the Materials Project"}], "energy_above_that_mixture_meV_per_atom": 31}, "structure": {"cell": {"a": 9.075, "b": 5.555, "c": 9.54}, "sites": [["Pd", "2a", 0, 0, 0], ["Pd", "2a", 0, 0, 0.5004], ["Pd", "4c", 0.2484, 0, 0.1676], ["Pd", "4c", 0.2526, 0, 0.669], ["Pd", "4d", 0, 0.249, 0.7505], ["Pd", "4e", 0.5, 0.25, 0.0874], ["Pd", "8f", 0.2534, 0.2474, 0.9173], ["Cu", "2b", 0.5, 0, 0.8362], ["In", "2b", 0.5, 0, 0.3362]], "relaxed_in": "r²SCAN", "before_relaxation": {"source": "a calculated one from the Alexandria database", "space_group": "Amm2", "cell": {"a": 9.189, "b": 5.611, "c": 9.649}, "sites": [["Pd", "2a", 0, 0, 0], ["Pd", "2a", 0, 0, 0.5004], ["Pd", "4c", 0.2484, 0, 0.1674], ["Pd", "4c", 0.2527, 0, 0.6689], ["Pd", "4d", 0, 0.2489, 0.7504], ["Pd", "4e", 0.5, 0.2499, 0.0868], ["Pd", "8f", 0.2529, 0.2476, 0.9173], ["Cu", "2b", 0.5, 0, 0.836], ["In", "2b", 0.5, 0, 0.3358]]}}, "notes_on_the_results": {"notes": ["The relaxed crystal is itself among the listed phases, one from Alexandria.", "The magnetic order is undecided, since the lowest states are too close to rank with confidence. DFT often gives a metal weak moments that the real one lacks, so this one's may not be real."]}, "run_times": {"relaxation_and_ground_state": ["The learned potential PET-MAD, first guess at the structure, which DFT may not use (16 atoms): 11 s on 4 vCPUs (AMD EPYC).", "r²SCAN single point, 2 runs (16 atoms): 47 s (144 k-points, light settings) and 60 s (48 k-points, spin-polarised) on 4 vCPUs (Intel Xeon).", "r²SCAN single point, 15 runs: from 21 s (16 atoms, 128 k-points, spin-polarised, light settings) to 8.2 min (32 atoms, 480 k-points, spin-polarised) on 16 vCPUs (Intel Xeon), summing to 20 min.", "r²SCAN relaxation (16 atoms, 180 k-points, spin-polarised, 5 steps): 44 s on 16 vCPUs (Intel Xeon).", "r²SCAN single point with band energies (16 atoms, 960 k-points, bands at 188 k-points, spin-polarised): 4.0 min on 16 vCPUs (Intel Xeon).", "Together these used 6.8 vCPU-hours."]}}